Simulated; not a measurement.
{"property": "capture of carriers at a defect's level", "host": "zinc-blende GaAs", "formula": "GaAs", "space_group": "F-43m", "defect": "an interstitial N", "symbol": "N_i", "level": "(+1/0)", "series": ["Capture at the levels of N_i in zinc-blende GaAs", "Capture at the (+1/0) level of N_i in zinc-blende GaAs, alone and with a neighbouring defect", "Capture at the (+1/0) level of interstitials in zinc-blende GaAs", "Capture at the (+1/0) level of interstitial N, in several hosts"], "method": "Every value is calculated by DFT, and not measured, in our plane-wave PAW DFT code. Each is under its method's name: the screened hybrid HSE06; DD-r²SCAN, which is r²SCAN with a share of 1/ε∞ = 0.086 of unscreened exact exchange; the middle-range hybrid HISS; or plain r²SCAN, whose gap is too narrow. The cell has 216 sites, on r²SCAN's lattice, with one mean-value k-point and smooth cutoffs centred on 480 eV (HSE06 and HISS) and 510 eV (DD-r²SCAN and r²SCAN). The defect's runs and the band edges take large frozen cores for As. Each charge's start came from a search of many sites, shapes and spins in r²SCAN and HSE06. HSE06 relaxed those starts. To find two states that a downhill path joins, one charge's structure is then given the other charge and relaxed. Each method relaxed both states at those spins, and followed each along the line through the minima, with closed shells kept unpolarised. Lower electronic states were searched for at both minima's structures, and not at the other points. The points take a looser SCF tolerance than the default, which moved a test's energy by under 0.2 meV. Where the carrier leaves its orbital on the defect, the difference of the two curves is extended as a straight line. Levels have Kumagai and Oba's correction (Phys. Rev. B 89, 195205), and count from that method's own band edges. The ions beyond the cell are added, as a second vibration that a point charge displaces, to the relaxation energies, Huang–Rhys factors, light, barriers and cross-sections. Cross-sections follow Alkauskas, Yan and Van de Walle (Phys. Rev. B 90, 075202), on each method's anharmonic curves. All take HSE06's electron–phonon coupling with the bands within 26 meV of the edge, uncorrected for the cell's charge, and a point charge's Sommerfeld factor at HSE06's harmonic mean mass. That analysis is by our own code. There is no spin–orbit coupling, dispersion term, vibrational entropy or narrowing of the gap by vibrations.", "lab_check": {"result": "This kind missed most of the marks that were set before it was compared with measurements. Only its levels passed. The figures are HSE06's, mostly for Si, Ge and GaN, and no gate oxide or silicon nitride was checked.", "levels": "Passed in HSE06 and DD-r²SCAN, and missed in the other two. 55 of 57 were found, and missed by 0.13 eV on average (10% of the gap), and by up to 0.67. DD-r²SCAN's missed by 0.13, HISS's by 0.18 and r²SCAN's by 0.28. Differences within a host missed by 0.14 eV, which is 90% of their mean size, though those over 0.2 eV had the right sign in 93% of pairs. The only three in oxides (Ga₂O₃ and ZnO) were all about 0.4 eV too shallow (34 to 71% of their depth). HSE06's gaps of GaN and AlN are 8% too narrow, and the other hybrids' 5 to 16% too wide. Oxides' gaps may be further off.", "relaxation_energies": "Missed. 20 were too large by 0.17 eV on average (53% of the measured mean), as an offset and not a factor, and the other hybrids' were larger still. In GaN about 0.07 eV of that comes from how the measured ones are defined. Changes within a host were good to 28%, and those over 0.1 eV had the right sign in 96% of pairs. Ten phonon energies were 37% too low, largely as they leave out the ions beyond the cell.", "light": "Missed. All 16 energies were too low, by 0.45 eV on average (17%; DD-r²SCAN's missed by 12% and HISS's by 11%) and by up to 1.3 in ZnO, though changes over 0.2 eV within a host all had the right sign. Ten widths in GaN were within 11% on average, but their order was unreliable.", "cross_sections": "Missed badly. 30 of 44 got a value. The 16 that release under three times their relaxation energy were off by a median factor of 10, and by up to 10⁵. The other 14 were off by a median factor of about 6,000, and by up to 10¹⁰ or more, nearly all too low, as were all 7 at attractive centres.", "barriers": "Missed. The cross-sections' own had a value for only 11, which missed by 0.02 eV on average, or as much as their size. Of the 16 classical barriers on the curves, 8 were under 0.1 eV, and the rest were 0.12 to 2.3 eV. So a high barrier or a small cross-section here doesn't show that the real capture is slow."}, "known_error": "A random sample, of 69 levels of 25 defects, was repeated in HSE06 in a cell about twice as large, at one k-point. In gaps over 2 eV the levels moved by 0.3% of the gap on average, the relaxation energies by 1.5% of their mean and the barriers by 5% of theirs. In narrower gaps those were 1.3%, 7% and 27%, the last mostly in a few cases. Cross-sections typically moved under twofold, but at worst by over 10⁵ (in Ge). By the later, fuller set of those repeats, about one in nine distances between the minima, and one in seven Huang–Rhys factors, moved by 10% or more. Searching 26 crossings in all coordinates changed their barriers by about 20% of their mean, and lowered 5 by over 0.1 eV. In a small cell, VASP's HSE06 repeated 172 sums of the two relaxation energies to 0.3% of their mean in the wider gaps, and to 0.5% in the narrower. In one more it ended in another electronic state, and was 55% higher. A barrier that rests on an extended curve is rough. Searching 47 defects again, with three times the random moves, found a state that was over 0.1 eV lower at 5 of their 154 stable charges (3%), all in oxides.", "definitions": "Q is the mass-weighted distance along the straight line from the higher charge's minimum (x = 0) to the lower's (x = 1). A charge's relaxation energy is its energy at the other's structure above its own minimum. Its phonon energy is from the cell's curvature along Q about that minimum, and its Huang–Rhys factor counts the phonons in its relaxation. A barrier on the curves is the least classical energy at which the two states meet, with the carrier at its band's edge. Tunnelling or a crossing off the line can make a real activation energy far lower, and a repulsive centre's field adds to it. Marcus's is (released − λ)²/4λ, for the mean relaxation energy λ, where the two are within twofold. A capture is inverted if it releases more than the final charge's relaxation energy. Light's energies are vertical ones, between the level and that band's edge. They're given where they lie in the gap and both charges keep the carrier on the defect, and don't show that it glows. A width is at half height, for a Gaussian. It takes one vibration along the line for all those in the cell, and so is narrower than they would give wherever soft and stiff ones both take part. A cross-section is for direct capture by many phonons alone, into one final structure, and is the coefficient over √(3kT/m), with the density-of-states mass. It leaves out capture through excited or hydrogen-like states, other vibrations, Auger capture and light, so a real one can be far larger. The carrier is taken to be in its band, though many oxides trap holes by themselves. A host's atom between the sites, with an empty site beside it, has sometimes just swung aside by about 1 Å, with its bonds whole. A small v is a vacancy.", "notes_with_values_in_HSE06_unless_they_name_another_method": ["Some of these results are doubtful; see the notes after them."], "band_gap_eV": {"HSE06": 1.35, "DD-r²SCAN": 1.35, "HISS": 1.72, "r²SCAN": 0.96}, "level_above_valence_band_eV": {"HSE06": 0.01, "DD-r²SCAN": -0.01, "HISS": 0.03, "r²SCAN": -0.1}, "distance_between_the_minima_u½Å": {"HSE06": 1.24, "DD-r²SCAN": 1.13, "HISS": 1.27, "r²SCAN": 1.01}, "longest_move_of_an_atom_Å": {"HSE06": 0.04, "DD-r²SCAN": 0.04, "HISS": 0.05, "r²SCAN": 0.03}, "part_of_each_relaxation_energy_from_ions_beyond_the_cell_eV": 0.01, "states": [{"charge": 1, "net_spin_μB": 0, "structure_in_HSE06": "One N lies between the sites, with 1 As at 1.74 Å and 2 Ga at 1.94 Å.", "relaxation_energy_eV": {"HSE06": 0.09, "DD-r²SCAN": 0.07, "HISS": 0.12, "r²SCAN": 0.05}, "phonon_energy_meV": {"HSE06": 20, "DD-r²SCAN": 20, "HISS": 23, "r²SCAN": 18}, "Huang_Rhys_factor": {"HSE06": 4.2, "DD-r²SCAN": 3.4, "HISS": 4.9, "r²SCAN": 2.6}}, {"charge": 0, "net_spin_μB": 1, "structure_in_HSE06": "One N lies between the sites, with 1 As at 1.78 Å and 2 Ga at 1.90 Å.", "relaxation_energy_eV": {"HSE06": 0.11, "DD-r²SCAN": 0.09, "HISS": 0.14, "r²SCAN": 0.06}, "phonon_energy_meV": {"HSE06": 23, "DD-r²SCAN": 22, "HISS": 25, "r²SCAN": 20}, "Huang_Rhys_factor": {"HSE06": 4.5, "DD-r²SCAN": 3.7, "HISS": 5.2, "r²SCAN": 2.8}}], "electron_capture": {"reaction": "N_i(+1) + e⁻ → N_i(0)", "centre": "attractive", "energy_released_eV": {"HSE06": 1.34, "DD-r²SCAN": 1.36, "HISS": 1.69, "r²SCAN": 1.06}, "barrier_on_the_curves_eV": {"HSE06": 2.37, "DD-r²SCAN": "over 2.5", "HISS": "over 2.5", "r²SCAN": 2.27}, "Marcus's_barrier_eV": {"HSE06": "over 2.5", "DD-r²SCAN": "over 2.5", "HISS": "over 2.5", "r²SCAN": "over 2.5"}, "emitted_light_eV": {"HSE06": 1.23, "DD-r²SCAN": 1.27, "HISS": 1.55}, "its_width_at_0_K_eV": {"HSE06": 0.12, "DD-r²SCAN": 0.11, "HISS": 0.15}, "doubts_on_the_cross_section": "In HSE06 the capture releases over three times its relaxation energy, where one vibration gives far too little, and other routes usually take over. The coupling along the line is very weak, as it is where symmetry forbids it, so other vibrations, or a band just past the edge, may carry the capture. An attractive centre often captures much faster through its hydrogen-like states.", "direct_multiphonon_cross_section_at_300_K_cm²": {"HSE06": "under 1e-24", "DD-r²SCAN": "under 1e-24", "HISS": "under 1e-24", "r²SCAN": "under 1e-24"}, "in_HSE06": {"coupling_eV_per_u½Å": 0.0004, "coupling_taken_at": "N_i(0)", "Sommerfeld_factor_at_300_K": 3.2}}, "hole_capture": {"reaction": "N_i(0) + h⁺ → N_i(+1)", "centre": "neutral", "energy_released_eV": {"HSE06": 0.01, "DD-r²SCAN": -0.01, "HISS": 0.03, "r²SCAN": -0.1}, "barrier_on_the_curves_eV": {"HSE06": 0.02, "DD-r²SCAN": 0.03, "HISS": 0.02, "r²SCAN": 0.11}, "Marcus's_barrier_eV": {"HSE06": 0.02, "DD-r²SCAN": 0.03, "HISS": 0.02, "r²SCAN": 0.11}, "absorbed_light_that_frees_the_carrier_eV": {"HSE06": 0.12, "DD-r²SCAN": 0.07, "HISS": 0.17}, "direct_multiphonon_cross_section_at_300_K_cm²": {"HSE06": 2.5e-15, "DD-r²SCAN": 1e-15, "HISS": 3e-15, "r²SCAN": 2.8e-17}, "its_range_among_the_hybrids_in_decades": 0.5, "in_HSE06": {"coupling_eV_per_u½Å": 0.021, "coupling_taken_at": "N_i(+1)", "Sommerfeld_factor_at_300_K": 1.0, "coefficient_at_300_K_cm³_per_s": 3.9e-08, "cross_section_cm²": {"150 K": 3e-15, "450 K": 2.1e-15}, "its_activation_energy_near_300_K_eV": -0.01}}, "agreement_between_methods": {"the_level_lies": {"in the gap's lower half": "HSE06 and HISS", "outside the gap": "DD-r²SCAN and r²SCAN"}, "the_lower_barrier_on_the_curves_is": {"the hole's": "HSE06, DD-r²SCAN, HISS and r²SCAN"}, "the_electron's_capture_is": {"inverted": "HSE06, DD-r²SCAN, HISS and r²SCAN"}, "the_hole's_capture_is": {"not inverted": "HSE06, DD-r²SCAN, HISS and r²SCAN"}, "range_of_λ_among_the_hybrids_as_percent_of_its_mean": 45}, "atoms_in_HSE06": {"orbital_that_takes_the_carrier": "By Löwdin's projections at x = 0.5 and one k-point, which can make like atoms differ, it has 53% on As1 (mostly p) and 6% on N1 (mostly p), and 9% on the half of the atoms that is furthest from the defect.", "bonds_and_near_distances_that_change_most_Å_from_+1_to_0": ["Ga2–N1 1.941 → 1.898", "Ga1–N1 1.941 → 1.898", "As1–N1 1.744 → 1.782", "As1–Ga3 2.445 → 2.410", "As1–Ga4 2.442 → 2.409", "As2–Ga5 2.453 → 2.432"], "columns": "atom | place at x = 0, in Å from the defect's middle | move to x = 1, in Å | moments at x = 0 and 1, in μB | Bader charges likewise", "nearest_atoms": ["N1 | 0.00 0.00 0.00 | -0.02 -0.02 0.02 | 0.00 0.07 | -1.56 -1.57", "As1 | 1.74 -0.02 0.02 | 0.02 0.01 0.00 | 0.00 0.57 | 0.43 0.17", "Ga1 | -0.64 1.28 1.31 | 0.00 -0.03 -0.03 | 0.00 0.02 | 1.06 1.10", "Ga2 | -0.64 -1.31 -1.28 | 0.00 0.03 0.03 | 0.00 0.02 | 1.06 1.10", "Ga3 | 2.70 1.57 -1.58 | 0.01 -0.02 0.02 | 0.00 0.02 | 0.75 0.79", "Ga4 | 2.69 -1.61 1.61 | 0.01 0.03 -0.03 | 0.00 0.02 | 0.76 0.79", "As2 | 3.98 -2.91 0.00 | 0.01 -0.01 0.02 | 0.00 0.02 | -0.80 -0.81", "Ga5 | 5.36 -4.32 1.46 | 0.01 -0.01 -0.01 | 0.00 0.01 | 0.82 0.81"]}, "curves_in_HSE06": {"columns": "x | Q in u½Å | the cell's energy in eV above its own minimum, of N_i(+1) | of N_i(0). Brackets mark a point that the curve leaves out, as one charge's electrons are changing their state there or before it, and a dash one that wasn't obtained.", "points": ["-5.75 | -7.11 | 2.603 | 3.922", "-4.24 | -5.24 | 1.403 | 2.392", "-2.79 | -3.45 | 0.602 | 1.268", "-1.35 | -1.67 | 0.141 | 0.498", "0.00 | 0.00 | 0.000 | 0.092", "0.25 | 0.31 | 0.005 | 0.052", "0.50 | 0.62 | 0.019 | 0.023", "0.75 | 0.93 | 0.043 | 0.006", "1.00 | 1.24 | 0.076 | 0.000", "2.23 | 2.76 | 0.378 | 0.143", "3.51 | 4.34 | (0.938) | 0.609", "4.77 | 5.90 | (1.761) | 1.411", "6.06 | 7.49 | (2.921) | 2.613"]}, "host_crystal": {"primitive_cell_Å": ["2.8340 -2.8341 0.0000", "-2.8340 0.0000 -2.8340", "2.8340 2.8341 0.0000"], "supercell_matrix": [[3, 6, 3], [3, 0, 3], [3, 0, -3]], "nearest_image_Å": 17, "means_over_directions_in_r²SCAN": {"optical_permittivity": 11.67, "static_permittivity": 13.6, "mean_longitudinal_optical_phonon_meV": 36}, "masses_of_one_band_and_valley_in_HSE06": {"electron": {"density_of_states": 0.061, "harmonic_mean": 0.061}, "hole": {"density_of_states": 0.58, "harmonic_mean": 0.13}}}, "notes_on_the_results": {"notes_with_values_in_HSE06_unless_they_name_another_method": ["This N_i(+1) lies 0.06 eV above the lowest that was found at that charge, though at one k-point that may only reflect how it's turned. The level between the two charges' lowest states is at 0.07 eV from the valence band's edge.", "When the lowest N_i(+1) was given an electron, it relaxed to a state 0.44 eV above the lowest N_i(0).", "In DD-r²SCAN and r²SCAN the level lies outside the gap, so one of the two charges would give up its carrier to a band.", "In this host bonds that should be equal can come out slightly unequal. "]}, "run_times": ["HSE06 relaxation and search for lower electronic states in our DFT code, 4 runs (217 atoms): 41 to 110 s each on one H100.", "HSE06 in our DFT code: both charges' relaxations, the points of both curves, and the searches for lower electronic states (217 atoms): 449 s on one H100.", "HSE06 relaxation of the perfect supercell, and band edges in the primitive cell, in our DFT code (216 atoms): 14 s on one H200.", "HSE06 electron–phonon couplings with the band edges in our DFT code (217 atoms): 485 s on one H100.", "DD-r²SCAN in our DFT code: both charges' relaxations, the points of both curves, and the searches for lower electronic states (217 atoms): 539 s on one H100.", "DD-r²SCAN relaxation of the perfect supercell, and band edges in the primitive cell, in our DFT code (216 atoms): 17 s on one H100.", "HISS in our DFT code: both charges' relaxations, the points of both curves, and the searches for lower electronic states (217 atoms): 499 s on one H100.", "HISS relaxation of the perfect supercell, and band edges in the primitive cell, in our DFT code (216 atoms): 37 s on one H100.", "r²SCAN in our DFT code: both charges' relaxations, the points of both curves, and the searches for lower electronic states (217 atoms): 3,296 s on 32 vCPUs (AMD EPYC 9755).", "r²SCAN relaxation of the perfect supercell, and band edges in the primitive cell, in our DFT code (216 atoms): 69 s on 32 vCPUs (AMD EPYC 9755)."]}